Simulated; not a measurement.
{"formula": "Ca3Pd2In9", "space_group": "Immm", "property": "optical response and colour of a metal", "method": {"name": "r²SCAN", "program": "dft", "known_error": "In our tests on 21 metals, its reflectance near 633 nm missed the measured one by 4 percentage points in the median, but by 19 to 28 in copper, TiN and AuAl₂, and in an earlier test by 38 in VN."}, "notes": ["The spectrum is that of independent particles, without local fields or spin–orbit coupling. The free electrons' damping isn't calculated, but taken as 0.1 eV. The transitions between bands are smeared by 0.1 eV, and their lifetimes, which would smooth peaks and dips, are left out.", "A reflectance is a flat surface's at normal incidence, and the colour is that of its mirror reflection in daylight. They and ε are means over polarisations. The film is free-standing and has that mean ε, and the sunlight is AM1.5G. The sphere is far smaller than the wavelength, and a value for a range is a mean over photon energy.", "The lowest plasmon is taken as the first energy at which ε₁ rises through zero with an ε₂ under 2, or under 5 if that zero is sharp. The strongest peak of energy loss can lie far higher. Over 8 eV ε₁ often grazes zero, so the plasmon can be many eV wide, and another zero could have counted. Its energy hasn't been tested against measurement."], "values": {"unscreened_plasma_energy_of_free_electrons_eV": 3.93, "least_unscreened_plasma_energy_over_polarisations_eV": 3.41, "polarisation_of_plasmon_and_onset": "along a", "lowest_plasmon_eV": 11.73, "interband_onset_eV": null, "reflectance_percent": {"450 nm": 60, "550 nm": 60, "633 nm": 62, "650 nm": 63}, "permittivity_at_633_nm": {"ε1": -6.4, "ε2": 22}, "interband_ε2": {"0.5 eV": 38, "0.75 eV": 41, "1 eV": 35, "1.25 eV": 48, "1.5 eV": 34, "2 eV": 21, "3 eV": 13, "5 eV": 5.6}, "plasmonic_quality_−ε1/ε2_at_633_nm": 0.29, "colour_CIELAB": {"L*": 82, "a*": 2, "b*": 0, "C*": 2}, "sunlight_absorbed_by_an_opaque_piece_percent": 37, "daylight_through_a_10_nm_film_percent": 21, "width_of_hyperbolic_range_eV": 0.0, "absorption_of_a_small_sphere_in_water_um2_per_um3": {"400 to 700 nm": 14, "700 to 1350 nm": 4.0}, "mean_interband_ε2_from_800_to_2500_nm": 40}, "structure": {"cell": {"a": 4.645, "b": 10.854, "c": 13.244}, "sites": [["Ca", "2a", 0, 0, 0], ["Ca", "4i", 0, 0, 0.3036], ["Pd", "4h", 0, 0.1746, 0.5], ["In", "2d", 0.5, 0, 0.5], ["In", "8l", 0, 0.2859, 0.1336], ["In", "8l", 0, 0.367, 0.3524]], "relaxed_in": "r²SCAN", "starting_structure": "a calculated one from the Alexandria database"}, "ground_state": {"method": "r²SCAN", "program": "dft", "energy_above_hull_meV_per_atom": 51, "magnetic_order": "none"}, "notes_on_the_results": {"notes": ["The free electrons' plasma energy is 3.93 eV (4.2 along a, 3.4 along b and 4.1 along c). The plasmon is given for light polarised along a, where the crystal conducts best. That polarisation's ε₁ first rises through zero at 0.99 eV, but with an ε₂ of 21 that is too damped to count as a plasmon. The lowest zero that is sharp, or has little loss, is the plasmon at 11.73 eV.", "Up to 8 eV, the mean ε₂ of the transitions between bands has a local peak of 48 at 1.3 eV. For light polarised along a, the ε₂ of the transitions between bands is already over 1 at 0.3 eV, the lowest energy that is looked at, so no onset is given. A clear window, in which it stays under 1 just above the plasmon, is looked for only where the plasmon lies under 5 eV.", "At 633 nm, by axis, ε is 3.1 + 24i along a, −14 + 24i along b and −8.5 + 18i along c. Depending on the polarisation, it reflects 55% along a, 69% along b and 63% along c, a contrast of 14 points.", "The absorption of a small sphere of it in water has no strong, clear peak between 0.5 and 5 eV, but rises to 93 μm² per μm³ by 5 eV. The sphere's plasmon needs ε₁ near −3.5 and a small ε₂.", "From 0.51 eV to 2.19 eV, ε₁ is negative for one polarisation and positive for another. But to count as hyperbolic it has to be larger in size than ε₂ in both, and no such range is 0.05 eV wide. Within that stretch it comes nearest at 0.75 eV, where ε is −15 + 34i along a, 15 + 34i along b and −6.9 + 67i along c."]}, "run_times": {"this_property": ["r²SCAN single point with independent-particle optics (14 atoms, 192 k-points, 211 bands, k·p interpolation between the k-points): 5.5 min on 4 vCPUs (Intel Xeon)."]}}